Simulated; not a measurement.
{"material": "CaSn₀.₅Ti₀.₅O₃/K₀.₅Ag₀.₅Ta₀.₅Nb₀.₅O₃ on LSAT(001)", "family": "junctions of perovskite oxides", "design": {"substrate": "LSAT", "face": "001", "first": "CaSn0.5Ti0.5O3", "second": "K0.5Ag0.5Ta0.5Nb0.5O3"}, "junction": "CaSn₀.₅Ti₀.₅O₃/K₀.₅Ag₀.₅Ta₀.₅Nb₀.₅O₃ on LSAT(001)", "structure": "perovskite", "substrate": "LSAT", "face": "(001)", "method": {"program": "dft", "version": "0.2.0 for most permittivities and relaxations of superlattices", "settings": "PAW at 520 eV. Each layer is relaxed in r²SCAN as a strained bulk crystal. Its band edges are those of a dielectric-dependent hybrid, which is PBE0 with its share of exact exchange set once to the inverse of the layer's electronic permittivity in r²SCAN. r²SCAN adds the shifts from a finer k-mesh and from spin–orbit coupling. The potentials at the atoms of an r²SCAN superlattice line up the two layers, whose middles are held while the interfaces relax, and the barriers are the mean of its two interfaces'."}, "check_against_measurements": {"summary": "The barrier for holes was compared with five measured junctions (Schafranek et al., 2011; Treske et al., 2015; Baniecki et al., 2017; Kim et al., 2019; Hoffmann et al., 2026), which are too few for a verdict. Two of the five are photoemission values that their authors think 0.3 and 0.4 eV too small, and two more junctions were left out since laboratories disagree. Its mean error was 0.58 eV in a value, more than the measured values' mean size of 0.34 eV, and 0.43 eV in a change between two junctions, which beats predicting no change (0.73 eV) only through one of the five. Two barriers calculated as 1.1 eV were measured as 0.16 and 0.30 eV, and one calculated as −0.54 eV as 0.15 eV. HSE06, which hadn't been chosen beforehand, did better on the same five, with 0.37 eV in a value and 0.16 eV in a change. The barrier for electrons did worse than predicting no change, with a mean error of 1.2 eV on six junctions, whose values were derived from valence offsets and gaps, or from tunnelling fits that their authors call underestimates (Kim et al., 2017 and 2019; Cho et al., 2021). Alloys and the gaps are unchecked.", "properties": {"barrier for holes": {"bar": "missed, with too few cases, an error in a change of 0.43 eV, against a bar of 0.35 and 0.73 for predicting no change, and an error in a value of 0.58 eV, against a bar of 0.17", "least_change_taken_as_resolved": "0.75 eV"}}, "failed": {"barrier for electrons": "an error in a change of 0.83 eV, against a bar of 0.13 and 0.27 for predicting no change"}}, "warnings": "An alloy is one small ordered cell, the interfaces are undoped, and the atoms don't vibrate. Whether a layer could be grown, or would relax its strain, separate or take another structure, is untested. Each bulk layer keeps a centre of inversion, so a ferroelectric is calculated unpolarised. The superlattice's free planes can polarise. In five junctions with a titanate, barring their moves in the plane changed the r²SCAN line-up by up to 0.05 eV. Relaxed in the DFT code's r²SCAN, eleven alloys' lattice constants lay from 0.1% below to 0.8% above the interpolated ones, so an alloy's strains can be out by that much. Two B cations in equal amounts are in rock-salt order, whose gap may be far from a random alloy's. The layers share an AO plane at one interface and a BO₂ plane at the other, and the barriers are the mean of the two. Those planes leave no charge even where the cations' valences differ, so any electron gas is left out.", "definitions": "The barrier for electrons is the second layer's conduction edge less the first's, and that for holes is the first's valence edge less the second's. Of the four methods, the last is the result, and the only one that the check against measurements speaks of. The substrate only sets the lattice in the plane. Strain is positive under tension, against a lattice that in an alloy is interpolated linearly between calculated ones.", "barriers_from_the_first_layer_into_the_second_eV": {"r²SCAN": {"electrons": -1.226, "holes": -0.689}, "HSE06": {"electrons": -1.436, "holes": -0.62}, "dielectric-dependent hybrid": {"electrons": -1.532, "holes": -0.931}, "that hybrid with spin–orbit coupling": {"electrons": -1.584, "holes": -0.969}}, "calculated_alignment": "straddling (type I)", "layers": [{"material": "CaSn₀.₅Ti₀.₅O₃", "is_an_ordered_model_of_an_alloy": true, "strains_along_the_cell_vectors_in_the_plane_percent": [-0.62, -0.62], "principal_strains_in_the_plane_percent": [-0.62, -0.62], "strain_along_the_growth_percent": 0.35, "mean_bonds_A": {"Sn–O": 2.05, "Ti–O": 1.959}, "mean_B_O_B_angles_degrees": {"in the plane": 150.2, "across the plane": 150.8}, "electronic_permittivity_r2scan": 4.55, "share_of_exact_exchange": 0.22, "orbitals_of_the_edges_r2scan": {"valence": {"O 2p": 0.989}, "conduction": {"O 2s": 0.06, "O 2p": 0.093, "Sn 5s": 0.14, "Ti 3d": 0.702}}, "gap_eV": {"r²SCAN": 3.767, "HSE06": 4.923, "dielectric-dependent hybrid": 5.38, "that hybrid with spin–orbit coupling": 5.378}, "structure_before_relaxing_A": {"symbols": ["O", "O", "O", "O", "O", "O", "O", "O", "O", "O", "O", "O", "Sn", "Ti", "Ti", "Sn", "Ca", "Ca", "Ca", "Ca"], "cell": [[5.463, 0.0, 0.0], [0.0, 5.463, 0.0], [0.0, 0.0, 7.802994]], "positions": [[1.229175, 1.502325, -0.195073], [3.960675, 1.229175, 0.195073], [1.502325, 4.233825, -0.195073], [4.233825, 3.960675, 0.195073], [0.273152, 0.0, 1.950748], [2.458348, 2.7315, 1.950748], [1.229175, 1.502325, 4.09657], [3.960675, 1.229175, 3.706424], [1.502325, 4.233825, 4.09657], [4.233825, 3.960675, 3.706424], [-0.273152, 0.0, 5.852245], [3.004652, 2.7315, 5.852245], [0.0, 0.0, 0.0], [2.7315, 2.7315, 0.0], [0.0, 0.0, 3.901497], [2.7315, 2.7315, 3.901497], [2.7315, 0.0, 1.950748], [0.0, 2.7315, 1.950748], [2.7315, 0.0, 5.852245], [0.0, 2.7315, 5.852245]]}, "structure_after_relaxing_A": {"symbols": ["O", "O", "O", "O", "O", "O", "O", "O", "O", "O", "O", "O", "Sn", "Ti", "Ti", "Sn", "Ca", "Ca", "Ca", "Ca"], "cell": [[5.463, 0.0, 0.0], [0.0, 5.463, 0.0], [-0.02443, 0.0, 7.801113]], "positions": [[1.121265, 1.648869, 7.440087], [3.802791, 1.142609, 0.371101], [1.635779, 4.320391, 7.430012], [4.317305, 3.814131, 0.361025], [0.480962, 0.142437, 1.997747], [2.238323, 2.873937, 1.902809], [1.059076, 1.588891, 4.271657], [3.86498, 1.082631, 3.539531], [1.57359, 4.380369, 4.261582], [4.379494, 3.874109, 3.529455], [4.957608, -0.142437, 5.803366], [3.200247, 2.589063, 5.898303], [0.0, 0.0, 0.0], [2.7315, 2.7315, 0.0], [-0.012215, 0.0, 3.900556], [2.719285, 2.7315, 3.900556], [2.777219, -0.242836, 1.948421], [-0.057934, 2.488664, 1.952135], [2.661351, 0.242836, 5.852692], [0.033504, 2.974336, 5.848977]]}}, {"material": "K₀.₅Ag₀.₅Ta₀.₅Nb₀.₅O₃", "is_an_ordered_model_of_an_alloy": true, "strains_along_the_cell_vectors_in_the_plane_percent": [-2.46, -2.46], "principal_strains_in_the_plane_percent": [-2.46, -2.46], "strain_along_the_growth_percent": 1.45, "mean_bonds_A": {"Ta–O": 1.975, "Nb–O": 1.978}, "mean_B_O_B_angles_degrees": {"in the plane": 162.3, "across the plane": 168.5}, "electronic_permittivity_r2scan": 5.85, "share_of_exact_exchange": 0.171, "orbitals_of_the_edges_r2scan": {"valence": {"O 2p": 0.469, "Ag 4d": 0.53}, "conduction": {"O 2p": 0.018, "Ta 5d": 0.406, "Nb 4d": 0.549, "Ag 4d": 0.027}}, "gap_eV": {"r²SCAN": 1.852, "HSE06": 2.867, "dielectric-dependent hybrid": 2.918, "that hybrid with spin–orbit coupling": 2.826}, "structure_before_relaxing_A": {"symbols": ["O", "O", "O", "O", "O", "O", "O", "O", "O", "O", "O", "O", "Ta", "Nb", "Nb", "Ta", "K", "Ag", "K", "Ag"], "cell": [[5.463, 0.0, 0.0], [0.0, 5.463, 0.0], [0.0, 0.0, 8.040455]], "positions": [[1.229175, 1.502325, -0.201012], [3.960675, 1.229175, 0.201012], [1.502325, 4.233825, -0.201012], [4.233825, 3.960675, 0.201012], [0.27315, 0.0, 2.010114], [2.45835, 2.7315, 2.010114], [1.229175, 1.502325, 4.221239], [3.960675, 1.229175, 3.819216], [1.502325, 4.233825, 4.221239], [4.233825, 3.960675, 3.819216], [-0.27315, 0.0, 6.030341], [3.00465, 2.7315, 6.030341], [0.0, 0.0, 0.0], [2.7315, 2.7315, 0.0], [0.0, 0.0, 4.020228], [2.7315, 2.7315, 4.020228], [2.7315, 0.0, 2.010114], [0.0, 2.7315, 2.010114], [2.7315, 0.0, 6.030341], [0.0, 2.7315, 6.030341]]}, "structure_after_relaxing_A": {"symbols": ["O", "O", "O", "O", "O", "O", "O", "O", "O", "O", "O", "O", "Ta", "Nb", "Nb", "Ta", "K", "Ag", "K", "Ag"], "cell": [[5.463, 0.0, 0.0], [0.0, 5.463, 0.0], [-0.000994, -0.000882, 8.035759]], "positions": [[1.182641, 1.547868, 7.814459], [3.910189, 1.181781, -0.000426], [1.551817, 4.280336, 8.036185], [4.279366, 3.914249, 0.2213], [0.102438, 0.174558, 2.002592], [2.556522, 2.628529, 2.015286], [1.182271, 1.547415, 4.239177], [3.912801, 1.178257, 4.017516], [1.549205, 4.283861, 4.018242], [4.279735, 3.914703, 3.796582], [5.359568, -0.175441, 6.033167], [2.905484, 2.833588, 6.020473], [0.0, -0.0, -0.0], [2.7315, 2.7315, -0.0], [-0.000497, -0.000441, 4.017879], [2.731003, 2.731059, 4.017879], [2.770569, -0.039527, 2.008936], [0.027457, 2.703626, 2.008947], [2.691437, 0.038644, 6.026823], [-0.02845, 2.758492, 6.026812]]}}], "superlattice": {"thicknesses_A": {"CaSn₀.₅Ti₀.₅O₃": 21.5, "K₀.₅Ag₀.₅Ta₀.₅Nb₀.₅O₃": 26.1}, "atoms_held": [1, 3, 6, 8, 11, 14, 17, 20, 23, 26, 29, 31, 34, 36, 39, 42, 45, 48, 51, 53, 56, 59, 63, 66, 70, 73, 76, 79, 82, 85, 89, 92, 95, 98, 102, 105, 108, 111, 115, 118], "structure_before_relaxing_A": {"symbols": ["O", "O", "O", "O", "O", "O", "O", "O", "O", "O", "O", "O", "O", "O", "O", "O", "O", "O", "O", "O", "O", "O", "O", "O", "O", "O", "O", "O", "O", "O", "O", "O", "O", "Sn", "Sn", "Sn", "Ti", "Ti", "Ti", "Ti", "Ti", "Sn", "Sn", "Sn", "Ca", "Ca", "Ca", "Ca", "Ca", "Ca", "Ca", "Ca", "Ca", "Ca", "Ca", "O", "O", "O", "O", "O", "O", "O", "O", "O", "O", "O", "O", "O", "O", "O", "O", "O", "O", "O", "O", "O", "O", "O", "O", "O", "O", "O", "O", "O", "O", "O", "O", "O", "O", "O", "O", "O", "O", "O", "Ta", "Ta", "Ta", "Nb", "Nb", "Nb", "Nb", "Nb", "Nb", "Nb", "Ta", "Ta", "Ta", "K", "K", "K", "Ag", "Ag", "Ag", "K", "K", "K", "K", "Ag", "Ag", "Ag"], "cell": [[5.463, 0.0, 0.0], [0.0, 5.463, 0.0], [-0.070413, -0.002866, 47.569278]], "positions": [[1.075282, 1.646002, 47.208252], [1.121265, 1.648869, 7.440087], [1.096835, 1.648869, 15.2412], [3.778361, 1.142609, 8.172214], [3.753931, 1.142609, 15.973327], [1.589796, 4.317524, 47.198177], [1.635779, 4.320391, 7.430012], [1.611349, 4.320391, 15.231125], [4.292875, 3.814131, 8.162138], [4.268445, 3.814131, 15.963251], [0.480962, 0.142437, 1.997747], [0.456532, 0.142437, 9.79886], [0.432102, 0.142437, 17.599973], [2.238323, 2.873937, 1.902809], [2.213893, 2.873937, 9.703922], [2.189463, 2.873937, 17.505035], [1.059076, 1.588891, 4.271657], [1.034646, 1.588891, 12.07277], [1.010216, 1.588891, 19.873883], [3.86498, 1.082631, 3.539531], [3.84055, 1.082631, 11.340644], [3.81612, 1.082631, 19.141757], [1.57359, 4.380369, 4.261582], [1.54916, 4.380369, 12.062695], [1.52473, 4.380369, 19.863808], [4.379494, 3.874109, 3.529455], [4.355064, 3.874109, 11.330568], [4.330634, 3.874109, 19.131681], [4.957608, 5.320563, 5.803366], [4.933178, 5.320563, 13.604479], [3.200247, 2.589063, 5.898303], [3.175817, 2.589063, 13.699416], [3.151387, 2.589063, 21.500529], [0.0, 0.0, 0.0], [5.43857, 0.0, 7.801113], [5.41414, 0.0, 15.602226], [2.70707, 2.7315, 7.801113], [2.68264, 2.7315, 15.602226], [5.450785, 0.0, 3.900556], [5.426355, 0.0, 11.701669], [5.401925, 0.0, 19.502782], [2.719285, 2.7315, 3.900556], [2.694855, 2.7315, 11.701669], [2.670425, 2.7315, 19.502782], [2.777219, 5.220164, 1.948421], [2.752789, 5.220164, 9.749534], [2.728359, 5.220164, 17.550647], [5.405066, 2.488664, 1.952135], [5.380636, 2.488664, 9.753248], [5.356206, 2.488664, 17.554361], [2.661351, 0.242836, 5.852692], [2.636921, 0.242836, 13.653805], [0.033504, 2.974336, 5.848977], [0.009074, 2.974336, 13.65009], [-0.015356, 2.974336, 21.451203], [1.116204, 1.54853, 23.240701], [1.11521, 1.547648, 31.27646], [1.114216, 1.546766, 39.312219], [3.842758, 1.181561, 23.461575], [3.841764, 1.180679, 31.497334], [3.84077, 1.179797, 39.533093], [3.839776, 1.178915, 47.568852], [1.48538, 4.280998, 23.462427], [1.484386, 4.280116, 31.498186], [1.483392, 4.279234, 39.533945], [4.211935, 3.914029, 23.683301], [4.210941, 3.913147, 31.71906], [4.209947, 3.912265, 39.754819], [4.279366, 3.914249, 0.2213], [0.035007, 0.174338, 25.464593], [0.034013, 0.173456, 33.500352], [0.033019, 0.172574, 41.536111], [2.489091, 2.628309, 25.477287], [2.488097, 2.627427, 33.513046], [2.487103, 2.626545, 41.548805], [1.11484, 1.547195, 27.701178], [1.113846, 1.546313, 35.736937], [1.112852, 1.545431, 43.772696], [3.84537, 1.178037, 27.479517], [3.844376, 1.177155, 35.515276], [3.843382, 1.176273, 43.551035], [1.481774, 4.283641, 27.480243], [1.48078, 4.282759, 35.516002], [1.479786, 4.281877, 43.551761], [4.212304, 3.914483, 27.258583], [4.21131, 3.913601, 35.294342], [4.210316, 3.912719, 43.330101], [5.293131, 5.288221, 21.459409], [5.292137, 5.287339, 29.495168], [5.291143, 5.286457, 37.530927], [5.290149, 5.285575, 45.566686], [2.838053, 2.833368, 29.482474], [2.837059, 2.832486, 37.518233], [2.836065, 2.831604, 45.553992], [5.395569, -0.00022, 23.462001], [5.394575, -0.001102, 31.49776], [5.393581, -0.001984, 39.533519], [2.664069, 2.73128, 23.462001], [2.663075, 2.730398, 31.49776], [2.662081, 2.729516, 39.533519], [2.7315, 2.7315, 0.0], [5.395072, -0.000661, 27.47988], [5.394078, -0.001543, 35.515639], [5.393084, -0.002425, 43.551398], [2.663572, 2.730839, 27.47988], [2.662578, 2.729957, 35.515639], [2.661584, 2.729075, 43.551398], [2.703138, 5.423253, 25.470937], [2.702144, 5.422371, 33.506696], [2.70115, 5.421489, 41.542455], [5.423026, 2.703406, 25.470948], [-0.040968, 2.702524, 33.506707], [-0.041962, 2.701642, 41.542466], [2.625, 0.039306, 21.453065], [2.624006, 0.038424, 29.488824], [2.623012, 0.037542, 37.524583], [2.622018, 0.03666, 45.560342], [5.367119, 2.758272, 29.488813], [5.366125, 2.75739, 37.524572], [5.365131, 2.756508, 45.560331]]}, "structure_after_relaxing_A": {"symbols": ["O", "O", "O", "O", "O", "O", "O", "O", "O", "O", "O", "O", "O", "O", "O", "O", "O", "O", "O", "O", "O", "O", "O", "O", "O", "O", "O", "O", "O", "O", "O", "O", "O", "Sn", "Sn", "Sn", "Ti", "Ti", "Ti", "Ti", "Ti", "Sn", "Sn", "Sn", "Ca", "Ca", "Ca", "Ca", "Ca", "Ca", "Ca", "Ca", "Ca", "Ca", "Ca", "O", "O", "O", "O", "O", "O", "O", "O", "O", "O", "O", "O", "O", "O", "O", "O", "O", "O", "O", "O", "O", "O", "O", "O", "O", "O", "O", "O", "O", "O", "O", "O", "O", "O", "O", "O", "O", "O", "O", "Ta", "Ta", "Ta", "Nb", "Nb", "Nb", "Nb", "Nb", "Nb", "Nb", "Ta", "Ta", "Ta", "K", "K", "K", "Ag", "Ag", "Ag", "K", "K", "K", "K", "Ag", "Ag", "Ag"], "cell": [[5.463, 0.0, 0.0], [0.0, 5.463, 0.0], [-0.070413, -0.002866, 47.569278]], "positions": [[0.990904, 1.701693, 47.299453], [1.121265, 1.648869, 7.440087], [1.097195, 1.645139, 15.223345], [3.778361, 1.142609, 8.172214], [3.750731, 1.137886, 15.964414], [1.615209, 4.390697, 47.517655], [1.635779, 4.320391, 7.430012], [1.609198, 4.323863, 15.239261], [4.292875, 3.814131, 8.162138], [4.267165, 3.82096, 15.979602], [0.425587, 0.175844, 2.018932], [0.456532, 0.142437, 9.79886], [0.414119, 0.157705, 17.583591], [2.263376, 2.794769, 1.945421], [2.213893, 2.873937, 9.703922], [2.197849, 2.835066, 17.481698], [1.053879, 1.59018, 4.298449], [1.034646, 1.588891, 12.07277], [0.942767, 1.606813, 19.823499], [3.854417, 1.076017, 3.586057], [3.84055, 1.082631, 11.340644], [3.829173, 1.106202, 19.140943], [1.580293, 4.388109, 4.247017], [1.54916, 4.380369, 12.062695], [1.393141, 4.278122, 19.676173], [4.378179, 3.869465, 3.553292], [4.355064, 3.874109, 11.330568], [4.242999, 3.911491, 19.199187], [4.955037, 5.311999, 5.814783], [4.933178, 5.320563, 13.604479], [3.203036, 2.590584, 5.91401], [3.175817, 2.589063, 13.699416], [3.022657, 2.782059, 21.541028], [-0.01702, -0.013147, -0.005662], [5.43857, -0.0, 7.801113], [5.408493, 0.005937, 15.586745], [2.70707, 2.7315, 7.801113], [2.678493, 2.723038, 15.601362], [5.438978, 0.007393, 3.911752], [5.426355, 0.0, 11.701669], [5.433843, -0.012266, 19.438199], [2.718867, 2.729022, 3.932197], [2.694855, 2.7315, 11.701669], [2.634691, 2.68471, 19.493024], [2.742397, 5.233727, 2.000551], [2.752789, 5.220164, 9.749534], [2.728257, 5.204183, 17.545246], [5.409429, 2.502773, 1.984826], [5.380636, 2.488664, 9.753248], [5.343519, 2.520743, 17.594386], [2.661257, 0.241141, 5.85991], [2.636921, 0.242836, 13.653805], [0.028984, 2.977614, 5.863214], [0.009074, 2.974336, 13.65009], [-0.062786, 2.950316, 21.405948], [1.066721, 1.616255, 23.169193], [1.11521, 1.547648, 31.27646], [1.115157, 1.549111, 39.295631], [3.798031, 1.133714, 23.547082], [3.841764, 1.180679, 31.497334], [3.840387, 1.188021, 39.530629], [3.739597, 1.165487, 47.904953], [1.484835, 4.2732, 23.391394], [1.484386, 4.280116, 31.498186], [1.483375, 4.27723, 39.523543], [4.289591, 3.85545, 23.697974], [4.210941, 3.913147, 31.71906], [4.199715, 3.9158, 39.750372], [4.278876, 3.86395, 0.419733], [0.072553, 0.176859, 25.490378], [0.034013, 0.173456, 33.500352], [0.047866, 0.173722, 41.517026], [2.466464, 2.639392, 25.488626], [2.488097, 2.627427, 33.513046], [2.464944, 2.627745, 41.536383], [1.119456, 1.549976, 27.724488], [1.113846, 1.546313, 35.736937], [1.144742, 1.533196, 43.768088], [3.845233, 1.180648, 27.478909], [3.844376, 1.177155, 35.515276], [3.866121, 1.194661, 43.509305], [1.479015, 4.276025, 27.504177], [1.48078, 4.282759, 35.516002], [1.501788, 4.286504, 43.568825], [4.203879, 3.923269, 27.260342], [4.21131, 3.913601, 35.294342], [4.222771, 3.907975, 43.274677], [5.196467, 5.305277, 21.539198], [5.290712, 5.289374, 29.503586], [5.291143, 5.286457, 37.530927], [5.223691, 5.271263, 45.510107], [2.851442, 2.835551, 29.488488], [2.837059, 2.832486, 37.518233], [2.920643, 2.809284, 45.552163], [5.404456, 0.074127, 23.439372], [5.394575, -0.001102, 31.49776], [5.39345, -0.005078, 39.555873], [2.709649, 2.767369, 23.510076], [2.663075, 2.730398, 31.49776], [2.658197, 2.728045, 39.492443], [2.684436, 2.750868, -0.080381], [5.411028, 0.005288, 27.468847], [5.394078, -0.001543, 35.515639], [5.372489, -0.007885, 43.583114], [2.678472, 2.729415, 27.511429], [2.662578, 2.729957, 35.515639], [2.644915, 2.736838, 43.477141], [2.704779, 5.40733, 25.499097], [2.702144, 5.422371, 33.506696], [2.697428, 5.423904, 41.529967], [5.452596, 2.723601, 25.513525], [-0.040968, 2.702524, 33.506707], [-0.055385, 2.684462, 41.522224], [2.645542, 0.092621, 21.415999], [2.629383, 0.038558, 29.495829], [2.623012, 0.037542, 37.524583], [2.619625, 0.088163, 45.541048], [5.381557, 2.772309, 29.498764], [5.366125, 2.75739, 37.524572], [5.346801, 2.763724, 45.523018]]}}, "run_times": ["r²SCAN relaxation of a strained layer in the DFT code, 4 runs (20 atoms): 56 to 125 s each on 16 vCPUs (Intel Xeon).", "r²SCAN bands and permittivity of a strained layer in the DFT code (20 atoms): 55 s on 16 vCPUs (AMD EPYC).", "r²SCAN, HSE06, dielectric-dependent hybrid and spin–orbit levels of a strained layer in the DFT code, 2 runs (20 atoms): 183 to 235 s each on 16 vCPUs (Intel Xeon).", "r²SCAN bands and permittivity of a strained layer in the DFT code (20 atoms): 312 s on 16 vCPUs (AMD EPYC).", "r²SCAN relaxation of the superlattice (120 atoms): 304 s on 16 vCPUs (Intel Xeon)."]}